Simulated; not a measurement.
{"formula": "La3RuAl3Sn2", "space_group": "P-62m", "property": "relaxed structure and formation energy", "method": {"name": "r²SCAN", "program": "dft", "known_error": "On alloys and other crystals with few anions or none in our tests, it missed measured formation enthalpies by 0.05 eV per atom and volumes by 1.5% on average. Its competing phases and elements may have used any of our builds. Put on one zero, their energies agreed within 0.13 meV per atom in nine of ten, but about one magnetic run in fifty ended in another state."}, "notes": ["The values with spin–orbit coupling rest on a further run, with no atom moved. All the others leave it out.", "The hull is built from a list of measured and predicted phases of these elements, in the same method. Most of those were relaxed by a learned potential and then loosely by DFT, which in a few left the potential's cell as it was.", "In our tests the cohesive energies of 22 transition metals missed by 0.4 eV per atom on average, and a compound carries its elements' errors in proportion.", "The states at the Fermi level are averaged over about 0.1 eV.", "The formation energy is relative to double hcp La, hcp Ru, fcc Al and grey Sn.", "Our list of phases has no other structure of this formula, so none was compared.", "r²SCAN puts grey tin, the reference for Sn, about 0.1 eV per atom too far below white tin, the metal (against the real difference in Mehl et al., arXiv:2010.07168). So a metal's formation energy can be about 0.1 eV too high for each Sn atom, as our fit to measured intermetallics also finds, with a wide scatter. That changes its energy above the hull only where elemental Sn is a competing phase."], "structure": {"cell": {"a": 7.513, "c": 4.572}, "sites": [["La", "3f", 0.3889, 0, 0], ["Ru", "1a", 0, 0, 0], ["Al", "3g", 0.7902, 0, 0.5], ["Sn", "2d", "1/3", "2/3", 0.5]], "relaxed_in": "r²SCAN", "before_relaxation": {"source": "a guess, made by putting other elements into a known structure and scaling its cell", "space_group": "P-62m", "cell": {"a": 7.489, "c": 4.624}, "sites": [["La", "3f", 0.4207, 0, 0], ["Ru", "1a", 0, 0, 0], ["Al", "3g", 0.7661, 0, 0.5], ["Sn", "2d", "1/3", "2/3", 0.5]]}}, "values": {"formation_energy_eV_per_atom": -0.698, "energy_above_hull_meV_per_atom": 113, "cohesive_energy_eV_per_atom": 4.63, "band_gap_eV": 0.0, "states_at_fermi_level_per_eV_per_atom": 0.44, "unenhanced_sommerfeld_coefficient_mJ_per_K2_per_mol_of_atoms": 1.03, "density_g_per_cm3": 6.21, "volume_Å3_per_atom": 24.83, "magnetic_order": "none", "formation_energy_with_spin_orbit_eV_per_atom": -0.7, "band_gap_with_spin_orbit_eV": 0.0, "states_at_fermi_level_with_spin_orbit_per_eV_per_atom": 0.43, "dimensions_of_bonding": 3, "is_polar": false, "nearest_neighbours_Å": {"Al–Al": 2.73, "Ru–Al": 2.78, "La–Ru": 2.92, "Al–Sn": 3.08}, "neighbours": {"La": "1 Ru at 2.92 Å, 4 Sn at 3.26 Å, 6 Al (4 at 3.41 and 2 at 3.78 Å) and 4 La at 4.03 Å", "Ru": "6 Al at 2.78 Å and 3 La at 2.92 Å", "Al": "2 Al at 2.73 Å, 2 Ru at 2.78 Å, 2 Sn at 3.08 Å and 6 La (4 at 3.41 and 2 at 3.78 Å)", "Sn": "3 Al at 3.08 Å and 6 La at 3.26 Å"}, "lowest_mixture_of_other_formulas": [{"formula": "La5Sn4", "space_group": "Pnma", "share_of_atoms": 0.5, "formation_energy_eV_per_atom": -0.928, "structure_is_from": "the Materials Project"}, {"formula": "RuAl2", "space_group": "Fddd", "share_of_atoms": 0.333, "formation_energy_eV_per_atom": -0.769, "structure_is_from": "the Materials Project"}, {"formula": "LaAl2", "space_group": "Fd-3m", "share_of_atoms": 0.167, "formation_energy_eV_per_atom": -0.541, "structure_is_from": "the Materials Project"}], "energy_above_that_mixture_meV_per_atom": 113}, "notes_on_the_results": {"notes": ["DFT reaches this structure both by itself and after a learned potential has taken the relaxation's first steps. No distortion of lower symmetry was looked for, except any that an order of spins or orbitals brings, so the crystal may be unstable against one.", "No lower state came from starting with parallel or opposed spins."]}, "run_times": {"relaxation_and_ground_state": ["The learned potential PET-MAD, first guess at the structure, which DFT may not use (9 atoms): 15 s on 4 vCPUs (AMD EPYC).", "r²SCAN single point, 9 runs: from 12 s (9 atoms, 200 k-points, light settings) to 29 s (18 atoms, 100 k-points, spin-polarised, light settings) on 4 vCPUs (AMD EPYC), summing to 3.0 min.", "r²SCAN single point, 2 runs (18 atoms, 144 k-points, spin-polarised, light settings): 18 to 20 s each on 16 vCPUs (AMD EPYC).", "r²SCAN relaxation, 2 runs (9 atoms): 18 s (96 k-points, 4 steps) and 30 s (200 k-points, 6 steps) on 4 vCPUs (AMD EPYC).", "r²SCAN single point with band energies (9 atoms, 243 k-points, bands at 108 k-points): 14 s on 16 vCPUs (AMD EPYC).", "r²SCAN single point with density of states (9 atoms, 112 k-points, 896-point k-mesh for the density of states): 29 s on 4 vCPUs (AMD EPYC).", "r²SCAN+SOC single point with density of states (9 atoms, 112 k-points, 896-point k-mesh for the density of states): 17 s on 16 vCPUs (AMD EPYC).", "Together these used 37 vCPU-minutes."]}}